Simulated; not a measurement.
{"formula": "C", "crystal": "diamond", "space_group": "Fd-3m", "property": "how much a point defect lowers the lattice thermal conductivity", "of": {"defect": "Rh on C's site", "site": "8a (0.125, 0.125, 0.125)", "charge": -1, "unpaired_electrons": 0, "masses_amu": {"Rh": 102.9, "C": 12.0}, "1e20_per_cm3_as_percent_of_the_atoms": 0.056}, "method": {"programs": "VASP 6.6.1, with our own scripts for the relaxations and force constants", "steps": ["The defect's spin and starting structure were taken from a separate search of ours in VASP, among several structures. By that search's energies in r²SCAN, set against HSE06's band edges, this is its stable charge for Fermi levels from 4.34 to 5.3 eV above the valence-band top, in a gap of 5.3 eV.", "The aim was to relax it in r²SCAN in supercells of 64 and 216 sites, and in HSE06 and PBEsol in 64, in a uniform background charge, and to take its force constants from moving the nearby atoms by ±0.02 Å, for its scattering of phonons. The runs have a cutoff of 420 eV and one k-point, away from Γ, but for r²SCAN's relaxation in the small supercell, which has 4 symmetric ones."], "sites_in_the_supercells": {"small": 64, "large": 216}}, "no_result": "Its force constants in r²SCAN, in the small supercell, leave one distortion unstable, but relaxing along that gained under 1 meV. So either its well is too flat for these force constants to resolve, or the single k-point has softened it, and no harmonic scattering rates can be given.", "structure": {"host": {"cell_in_Å": {"r²SCAN": {"a": 3.561}, "HSE06": {"a": 3.543}, "PBEsol": {"a": 3.555}}, "sites_in_r²SCAN": [["C", "8a", 0.125, 0.125, 0.125]], "origin_choice": 2, "starting_structure": "a measured one from the Crystallography Open Database"}}, "notes": ["VASP prints its BRMIX warning once in a charged cell's first, rough run, since that starts from neutral atoms' density. That one is harmless."], "run_times": ["r²SCAN relaxation in VASP, 2 runs (64 atoms): 191 to 213 s each on 32 vCPUs (AMD EPYC, Intel Xeon).", "r²SCAN relaxation in VASP, 2 runs (64 atoms): 30 to 50 s each on 16 vCPUs (AMD EPYC, Intel Xeon).", "r²SCAN force constants in VASP, 2 runs (64 atoms): 1,045 to 1,205 s each on 16 vCPUs (AMD EPYC).", "the change in the force constants, and the supercell's stability, 2 runs: 2 s each on 4 vCPUs (AMD EPYC, Intel Xeon)."]}